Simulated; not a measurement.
{"formula": "SrCuScTe3", "space_group": "P2_1/m", "property": "effective masses", "method": {"name": "r²SCAN+rVV10 without spin–orbit coupling or phonons, as the bare bands' conductivity masses, averaged over each edge's carriers at 300 K", "program": "The DFT code and BoltzTraP2 26.3.1"}, "notes": ["A carrier's mass is the harmonic mean over directions.", "The distance to the next band is the least at one k-point, among the states within 0.1 eV of the edge.", "Spin–orbit coupling on its heavy atoms can change the masses markedly.", "Coordinates of k are in the reciprocal axes of the conventional cell.", "The remaining notes are on the crystal's structure and ground state.", "r²SCAN+rVV10 puts Cu's and Ag's filled d levels too high, so such a compound's gap is typically 0.6 to 1.1 eV too narrow, and can close."], "caution": "Some of these results are doubtful; see the notes after them.", "structure": {"cell": {"a": 8.759, "b": 4.228, "c": 9.541, "beta": 104.68}, "sites": [["Sr", "2e", 0.1926, 0.25, 0.2509], ["Cu", "2e", 0.0727, 0.25, 0.578], ["Sc", "2e", 0.675, 0.25, 0.1607], ["Te", "2e", 0.104, 0.25, 0.8647], ["Te", "2e", 0.5575, 0.25, 0.8408], ["Te", "2e", 0.7626, 0.25, 0.472]], "relaxed_in": "r²SCAN+rVV10", "starting_structure": "a calculated one from the Open Quantum Materials Database"}, "values": {"electron_mass_mₑ": 0.54, "electron_masses_by_direction_mₑ": {"along b": 0.3, "along a": 0.46, "normal to the ab plane": 31}, "electron_density_of_states_mass_mₑ": 1.2, "effective_density_of_conduction_states_at_300_K_per_cm3": 3.2e+19, "conduction_bottom_at": "Γ", "distance_to_the_next_conduction_band_eV": 0.35, "hole_mass_mₑ": 0.55, "hole_masses_by_direction_mₑ": {"along b": 0.23, "at 11° from [101]": 1.1, "at 6° from [10−1]": 6.4}, "hole_density_of_states_mass_mₑ": 0.99, "effective_density_of_valence_states_at_300_K_per_cm3": 2.5e+19, "valence_top_at": "Γ", "distance_to_the_next_valence_band_eV": 0.18}, "ground_state": {"method": "r²SCAN+rVV10", "program": "dft", "energy_above_hull_meV_per_atom": 0, "magnetic_order": "none"}, "notes_on_the_results": {"notes": ["With spin–orbit coupling the conduction bottom is at a point near k = (0, 0, 0.17), so the electrons' masses may differ from these.", "The gap of these bands, 0.36 eV, is well under HSE06's with spin–orbit coupling, 0.68, so a light band's mass is probably too light.", "The remaining notes are on the crystal's structure and ground state.", "The crystal's relaxation moved far from the starting structure."], "on_the_method": {"known_error": "These bands' gap is far from HSE06's, which our tests don't cover, and a light band's mass can then be off by a factor of two or more."}}, "run_times": {"this_property": ["r²SCAN+rVV10 single point with band energies, 6 runs (12 atoms, 72 k-points): from 10 s (bands at 50 k-points) to 22 s (bands at 320 k-points) on 16 vCPUs (AMD EPYC), summing to 1.7 min.", "r²SCAN+rVV10 single point with band energies (12 atoms, 72 k-points, bands at 1 k-point): 18 s on 4 vCPUs (AMD EPYC).", "BoltzTraP2, band interpolation and Boltzmann transport (12 atoms, 4 bands, 673 irreducible k-points): 20 s on 4 vCPUs (Intel Xeon).", "Together these used 30 vCPU-minutes."]}}